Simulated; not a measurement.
{"formula": "Sr2Pd3Ge5", "space_group": "Ibam", "property": "relaxed structure and formation energy", "method": {"name": "r²SCAN", "program": "dft", "known_error": "On alloys and other crystals with few anions or none in our tests, it missed measured formation enthalpies by 0.05 eV per atom and volumes by 1.5% on average. Its competing phases and elements may have used any of our builds. Put on one zero, their energies agreed within 0.13 meV per atom in nine of ten, but about one magnetic run in fifty ended in another state."}, "notes": ["A learned potential took the relaxation's first steps, and DFT finished it. No distortion of lower symmetry was looked for, except any that an order of spins or orbitals brings, so the crystal may be unstable against one.", "The hull is built from a list of measured and predicted phases of these elements, in the same method. Most of those were relaxed by a learned potential and then loosely by DFT, which in a few left the potential's cell as it was.", "In our tests the cohesive energies of 22 transition metals missed by 0.4 eV per atom on average, and a compound carries its elements' errors in proportion.", "The states at the Fermi level are averaged over about 0.1 eV.", "A label such as Pd1 counts that element's sites, in the structure's order.", "The formation energy is relative to fcc Sr (ferromagnetic in r²SCAN, unlike the real metal; the moments lower that metal by about 8 meV per Sr atom), fcc Pd (ferromagnetic in r²SCAN, unlike the real metal; the moments lower that metal by about 10 meV per Pd atom) and diamond Ge.", "Our list of phases has no other structure of this formula, so none was compared."], "structure": {"cell": {"a": 10.42, "b": 12.361, "c": 6.17}, "sites": [["Sr", "8j", 0.2354, 0.3702, 0], ["Pd", "4a", 0, 0, 0.25], ["Pd", "8j", 0.1118, 0.6365, 0], ["Ge", "4b", 0.5, 0, 0.25], ["Ge", "8g", 0, 0.2299, 0.25], ["Ge", "8j", 0.1492, 0.1084, 0]], "relaxed_in": "r²SCAN", "before_relaxation": {"source": "a calculated one from the Alexandria database", "space_group": "Ibam", "cell": {"a": 10.531, "b": 12.471, "c": 6.197}, "sites": [["Sr", "8j", 0.2356, 0.3692, 0], ["Pd", "4a", 0, 0, 0.25], ["Pd", "8j", 0.1121, 0.6366, 0], ["Ge", "4b", 0.5, 0, 0.25], ["Ge", "8g", 0, 0.229, 0.25], ["Ge", "8j", 0.1509, 0.1071, 0]]}}, "values": {"formation_energy_eV_per_atom": -0.644, "energy_above_hull_meV_per_atom": 2, "cohesive_energy_eV_per_atom": 4.17, "band_gap_eV": 0.0, "states_at_fermi_level_per_eV_per_atom": 0.34, "unenhanced_sommerfeld_coefficient_mJ_per_K2_per_mol_of_atoms": 0.81, "density_g_per_cm3": 7.17, "volume_Å3_per_atom": 19.87, "magnetic_order": "none", "dimensions_of_bonding": 3, "is_polar": false, "nearest_neighbours_Å": {"Pd–Ge": 2.51, "Sr–Ge": 3.18}, "neighbours": {"Sr": "10 Ge at 3.18 to 3.39 Å and 7 Pd at 3.30 to 3.62 Å", "Pd1": "6 Ge (4 at 2.57 and 2 at 2.84 Å), 2 Pd at 3.08 Å and 4 Sr at 3.54 Å", "Pd2": "5 Ge (1 at 2.51, 2 at 2.54 and 2 at 2.57 Å) and 5 Sr at 3.30 to 3.62 Å", "Ge1": "4 Pd at 2.57 Å, 2 Ge at 3.08 Å and 4 Sr at 3.31 Å", "Ge2": "3 Pd (2 at 2.54 and 1 at 2.84 Å), 2 Ge at 2.66 Å and 4 Sr (2 at 3.38 and 2 at 3.39 Å) [3 more Ge at 3.08 to 3.34 Å]", "Ge3": "3 Pd (1 at 2.51 and 2 at 2.57 Å), 2 Ge at 2.66 Å and 4 Sr (1 at 3.18, 2 at 3.32 and 1 at 3.36 Å)"}, "lowest_mixture_of_other_formulas": [{"formula": "SrPd2Ge2", "space_group": "I4/mmm", "share_of_atoms": 0.5, "formation_energy_eV_per_atom": -0.731, "structure_is_from": "the Materials Project"}, {"formula": "SrPdGe3", "space_group": "I4mm", "share_of_atoms": 0.5, "formation_energy_eV_per_atom": -0.561, "structure_is_from": "the Materials Project"}], "energy_above_that_mixture_meV_per_atom": 2}, "notes_on_the_results": {"notes": ["The relaxed crystal is itself among the listed phases, one from Alexandria.", "No lower state came from starting with parallel or opposed spins."]}, "run_times": {"relaxation_and_ground_state": ["The learned potential PET-MAD, first guess at the structure, which DFT may not use (20 atoms): 24 s on 4 vCPUs (AMD EPYC).", "r²SCAN single point, 2 runs (20 atoms): 23 s (24 k-points, spin-polarised) and 24 s (96 k-points, light settings) on 4 vCPUs (Intel Xeon).", "r²SCAN single point, 10 runs: from 6 s (20 atoms, 128 k-points, light settings) to 46 s (20 atoms, 256 k-points) on 16 vCPUs, summing to 3.9 min.", "r²SCAN relaxation (20 atoms, 96 k-points, 5 steps): 27 s on 16 vCPUs (Intel Xeon).", "r²SCAN single point with band energies (20 atoms, 144 k-points, bands at 122 k-points): 28 s on 16 vCPUs (AMD EPYC).", "Together these used 82 vCPU-minutes."]}}